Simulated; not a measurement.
{"material": "amorphous SiO₂/largely crystalline HfO₂ with an oxide layer of 75% V and 25% Ta", "family": "dipole layers between amorphous silica and largely crystalline hafnia", "design": {"dopant": "Ta", "codopant": "V", "share": 75}, "added_cations_1e14_per_cm2": {"Ta": 1.81, "V": 5.44}, "method": "Learned potentials made this structure. NEP89 quenched the two films, and PET-MAD relaxed them, and then, with every mass set to 25 u, melted the middle of the stack at 5000 K, held it at 3200 K for 4.5 ps, cooled it to 1400 K in 9 ps and then to 100 K, and relaxed it. r²SCAN at 500 eV (PAW, Γ point, dipole correction) then relaxed it for up to 12 steps, towards 0.12 eV/Å. Atoms tagged 0 stayed where the potentials put them, and those tagged 2 moved as one body. The undoped stacks' and crystalline oxides' values were calculated beforehand in the DFT code, with the same PAW files. A threshold shift is the vacuum step of a blank, which is the same stack with a layer of HfO₂, less this stack's.", "check_against_measurements": "This method missed its check: for six elements, differences between mean shifts were 0.32 V off, where 0.25 was allowed and predicting no change gives 0.44. That supports a large change's direction, and not its size. The other quantities are unchecked. No measured shift was compared for V.", "limits": "There is no silicon channel, gate metal or fixed charge, and the layer was put at the interface by hand. The potentials have no explicit long-range electrostatics. PET-MAD's energies favour large dipoles more than r²SCAN's do, so it probably exaggerates differences between layers. The slab's free faces can set its gap. The melt's height is fixed by an assumed volume for each oxide, which the added thickness mostly repeats.", "note": "This is one small glass. Its step scatters from glass to glass by 0.6 to 1.2 V, depending on the layer, so only the mean of many is a prediction. A state's shares are as the DFT code divides it among the atoms, and another division would give other shares.", "zero_of_the_shifts": "The blank only adds HfO₂ to HfO₂, which should shift nothing, yet its vacuum step lies 0.26 ± 0.05 V from that of the stack with no layer, for an unknown cause. So the zero of these shifts is unsure by about that much, and those from the blank were mostly more negative than the measured ones.", "threshold_shift_of_all_cells_V": {"mean": -0.383, "standard_error": 0.068, "cells": 124, "mean_from_the_stack_with_no_layer": -0.123}, "r2SCAN": {"vacuum_step_hafnia_less_silica_eV": -1.168, "slab_gap_eV": 1.575, "highest_filled_state_shares": {"O": 0.94, "Si": 0.0, "Hf": 0.06, "V": 0.0, "Ta": 0.0}, "lowest_empty_state_shares": {"O": 0.24, "Si": 0.0, "Hf": 0.0, "V": 0.72, "Ta": 0.03}, "threshold_shift_V": 0.434, "largest_force_left_eV_per_angstrom": 0.077, "dopants": {"Ta": {"effective_coordination_number": 4.68, "oxygen_bond_angstrom": 1.909, "share_of_its_oxygens_on_Si": 0.0, "share_of_its_oxygens_on_Hf": 0.56}, "V": {"effective_coordination_number": 3.95, "oxygen_bond_angstrom": 1.724, "share_of_its_oxygens_on_Si": 0.09, "share_of_its_oxygens_on_Hf": 0.5}}, "Si_O_Si_bridges": 47, "oxygens_on_one_Si": 2, "O_O_bonds": 0}, "structure_from_the_learned_potentials": {"cell_angstrom": [10.5, 10.5, 30.0], "elements": "O O Si O O O O O O O Si O O O Si Si O O Si Si O O Si Si O O Si O Si Si O Si Si Si Si Si O Si Si O Si O Si O O O O O Si O O O O O O Si O O O O O O O Si O O Si O O O O O O Hf Hf Hf O O O Hf O O O O O Hf O O O Hf Hf Hf O O O Hf O O O O O Hf O O O O O O O Hf O O O O Hf O Hf O O Hf Hf O O O Hf O O O O O Hf O Hf Hf Hf Hf O Hf O O O Hf O Hf O O O V O O O O V V Ta O O V O O V O V O O O O O O O O Ta", "tags": "1010001011010010111101101000001110001111111110101111000010000010000101112211222121112211111212222121121221212212111112122111222222211112111222211111111111111111111111111111", "positions_angstrom": [[8.373, 8.9, 9.993], [10.096, 2.97, 6.092], [1.062, 9.539, 11.233], [10.276, 7.886, 8.215], [8.275, 9.634, 7.572], [0.673, 5.413, 7.334], [8.53, 4.97, 10.362], [6.567, 9.819, 5.427], [1.098, 6.368, 9.753], [1.24, 0.432, 12.004], [7.968, 6.648, 6.441], [6.516, 5.51, 12.818], [10.433, 0.871, 7.637], [6.603, 4.826, 8.433], [6.363, 6.964, 12.005], [10.237, 1.318, 6.082], [4.83, 3.35, 12.995], [9.945, 1.864, 13.249], [8.658, 1.814, 12.222], [1.837, 5.185, 10.556], [8.426, 7.992, 5.585], [3.705, 1.957, 11.109], [6.259, 3.905, 12.424], [3.906, 7.888, 7.991], [2.901, 6.093, 11.411], [9.047, 0.356, 5.458], [1.273, 0.52, 8.468], [5.052, 3.951, 6.612], [8.095, 9.594, 5.959], [8.754, 8.41, 8.524], [6.168, 3.93, 10.801], [3.534, 7.607, 11.137], [3.171, 2.593, 9.73], [2.573, 0.771, 5.928], [4.541, 2.48, 7.062], [5.128, 10.182, 6.092], [2.342, 8.62, 11.584], [1.02, 1.444, 13.224], [8.555, 9.16, 11.581], [7.535, 8.096, 12.336], [6.958, 5.08, 9.962], [4.867, 7.638, 12.095], [3.653, 2.248, 12.706], [2.823, 4.166, 9.795], [6.565, 3.084, 16.72], [2.347, 10.496, 7.363], [7.459, 2.806, 12.79], [4.578, 6.407, 7.842], [9.644, 3.816, 10.133], [0.522, 4.258, 10.921], [6.498, 6.552, 10.437], [9.159, 2.407, 10.786], [7.896, 7.128, 8.01], [5.435, 1.147, 6.774], [3.135, 2.264, 6.266], [9.962, 4.317, 7.054], [8.239, 0.226, 12.012], [4.354, 2.448, 8.669], [2.32, 7.533, 7.752], [6.473, 6.124, 6.084], [8.878, 5.3, 6.331], [1.109, 0.936, 5.247], [3.975, 8.126, 9.625], [0.96, 6.769, 8.228], [9.624, 3.639, 8.501], [4.681, 8.892, 6.977], [5.628, 5.337, 7.235], [1.834, 1.845, 9.2], [3.78, 10.468, 5.168], [10.162, 8.882, 11.789], [2.062, 2.691, 12.966], [1.003, 9.916, 9.638], [5.821, 5.671, 22.821], [7.076, 2.169, 24.403], [6.026, 1.863, 20.711], [3.423, 4.159, 19.439], [8.544, 5.673, 23.008], [5.821, 2.17, 22.82], [5.784, 0.42, 24.777], [6.56, 7.827, 16.925], [5.782, 7.426, 24.777], [1.968, 0.353, 20.848], [0.636, 4.94, 15.528], [8.119, 1.132, 17.597], [0.529, 3.922, 24.769], [9.66, 7.421, 23.296], [1.59, 3.924, 17.62], [6.867, 3.108, 19.395], [7.236, 5.918, 17.175], [1.034, 6.01, 17.262], [6.11, 9.165, 20.713], [7.078, 9.168, 24.403], [4.585, 0.506, 21.165], [3.296, 2.172, 23.017], [5.824, 9.166, 22.819], [9.658, 3.921, 23.295], [0.53, 0.421, 24.77], [7.213, 7.453, 21.162], [8.546, 9.17, 23.009], [4.83, 3.901, 21.047], [9.176, 3.554, 17.658], [4.408, 7.424, 23.307], [2.24, 5.912, 18.905], [8.225, 7.419, 24.826], [2.97, 3.921, 24.829], [2.722, 6.436, 15.998], [5.782, 3.924, 24.778], [1.998, 4.148, 20.876], [8.223, 3.921, 24.821], [1.82, 9.17, 24.402], [7.629, 5.426, 19.671], [0.528, 7.421, 24.77], [1.522, 0.731, 14.637], [0.645, 7.908, 16.72], [3.396, 7.567, 19.579], [0.074, 1.7, 18.868], [0.89, 2.199, 20.76], [0.572, 5.665, 22.813], [5.146, 4.739, 15.25], [1.822, 5.669, 24.401], [7.077, 5.671, 24.402], [4.661, 7.43, 21.224], [10.052, 0.456, 21.208], [4.569, 9.232, 19.439], [9.659, 0.422, 23.297], [3.293, 9.174, 23.017], [2.969, 0.422, 24.832], [3.294, 5.673, 23.015], [0.568, 2.169, 22.815], [8.225, 0.42, 24.824], [4.41, 0.422, 23.308], [7.193, 0.315, 20.679], [5.973, 5.781, 20.792], [8.553, 7.242, 19.627], [0.687, 9.282, 20.674], [4.41, 3.924, 23.306], [9.864, 7.401, 21.162], [3.265, 0.304, 19.253], [10.05, 3.9, 21.13], [0.57, 9.166, 22.815], [8.542, 2.17, 23.008], [1.822, 2.171, 24.401], [2.968, 7.421, 24.83], [0.702, 5.673, 20.683], [8.52, 8.363, 16.56], [2.93, 3.045, 15.445], [4.407, 7.816, 17.468], [4.695, 3.46, 16.041], [3.871, 0.954, 13.639], [10.166, 6.087, 18.832], [1.882, 7.431, 20.938], [2.93, 0.563, 17.018], [1.359, 3.488, 16.023], [9.937, 8.976, 17.246], [7.51, 4.219, 18.004], [6.233, 9.837, 16.583], [5.375, 7.385, 15.209], [3.147, 0.479, 15.319], [4.695, 5.863, 19.309], [2.72, 2.255, 19.488], [9.731, 1.746, 17.456], [0.088, 2.314, 15.997], [3.86, 7.676, 15.871], [6.983, 8.313, 18.852], [3.334, 9.264, 15.192], [4.95, 1.532, 15.784], [10.283, 0.04, 16.778], [2.055, 9.124, 19.029], [5.216, 1.191, 18.725], [4.265, 3.869, 17.615], [9.79, 8.913, 19.004], [6.211, 1.068, 17.154]]}, "structure_after_r2SCAN": {"cell_angstrom": [10.5, 10.5, 30.0], "elements": "O O Si O O O O O O O Si O O O Si Si O O Si Si O O Si Si O O Si O Si Si O Si Si Si Si Si O Si Si O Si O Si O O O O O Si O O O O O O Si O O O O O O O Si O O Si O O O O O O Hf Hf Hf O O O Hf O O O O O Hf O O O Hf Hf Hf O O O Hf O O O O O Hf O O O O O O O Hf O O O O Hf O Hf O O Hf Hf O O O Hf O O O O O Hf O Hf Hf Hf Hf O Hf O O O Hf O Hf O O O V O O O O V V Ta O O V O O V O V O O O O O O O O Ta", "tags": "1010001011010010111101101000001110001111111110101111000010000010000101112211222121112211111212222121121221212212111112122111222222211112111222211111111111111111111111111111", "positions_angstrom": [[8.405, 8.941, 9.99], [10.096, 2.97, 6.092], [1.062, 9.653, 11.306], [10.276, 7.886, 8.215], [8.275, 9.634, 7.572], [0.673, 5.413, 7.334], [8.549, 5.085, 10.312], [6.567, 9.819, 5.427], [1.102, 6.369, 9.748], [1.262, 0.516, 12.154], [7.968, 6.648, 6.441], [6.554, 5.632, 12.802], [10.433, 0.871, 7.637], [6.603, 4.826, 8.433], [6.356, 7.069, 11.976], [10.237, 1.318, 6.082], [4.795, 3.581, 12.972], [9.907, 2.063, 13.18], [8.599, 1.927, 12.196], [1.83, 5.204, 10.579], [8.426, 7.992, 5.585], [3.747, 2.005, 11.136], [6.255, 4.041, 12.414], [3.906, 7.888, 7.991], [2.864, 6.149, 11.435], [9.047, 0.356, 5.458], [1.273, 0.52, 8.468], [5.052, 3.951, 6.612], [8.095, 9.594, 5.959], [8.754, 8.41, 8.524], [6.185, 4.035, 10.799], [3.501, 7.66, 11.144], [3.183, 2.603, 9.742], [2.573, 0.771, 5.928], [4.541, 2.48, 7.062], [5.128, 10.182, 6.092], [2.334, 8.7, 11.612], [0.99, 1.71, 13.202], [8.551, 9.261, 11.572], [7.512, 8.21, 12.309], [6.968, 5.172, 9.942], [4.849, 7.703, 12.082], [3.635, 2.466, 12.69], [2.827, 4.177, 9.845], [6.287, 3.947, 16.697], [2.347, 10.496, 7.363], [7.404, 2.899, 12.8], [4.578, 6.407, 7.842], [9.62, 3.885, 10.115], [0.497, 4.287, 10.912], [6.493, 6.642, 10.412], [9.061, 2.505, 10.754], [7.896, 7.128, 8.01], [5.435, 1.147, 6.774], [3.135, 2.264, 6.266], [9.962, 4.317, 7.054], [8.22, 0.33, 11.995], [4.354, 2.448, 8.669], [2.32, 7.533, 7.752], [6.473, 6.124, 6.084], [8.878, 5.3, 6.331], [1.109, 0.936, 5.247], [3.944, 8.144, 9.625], [0.96, 6.769, 8.228], [9.624, 3.639, 8.501], [4.681, 8.892, 6.977], [5.628, 5.337, 7.235], [1.854, 1.848, 9.202], [3.78, 10.468, 5.168], [10.149, 9.01, 11.838], [2.039, 2.924, 12.826], [0.99, 9.988, 9.7], [5.774, 6.495, 22.931], [7.028, 2.993, 24.512], [5.93, 2.691, 20.8], [3.321, 4.949, 19.532], [8.497, 6.497, 23.117], [5.774, 2.994, 22.93], [5.736, 1.244, 24.887], [6.447, 8.73, 17.028], [5.735, 8.25, 24.886], [1.869, 1.18, 20.945], [0.408, 5.812, 15.596], [7.923, 2.021, 17.582], [0.482, 4.746, 24.879], [9.613, 8.246, 23.405], [1.337, 4.698, 17.639], [6.62, 3.938, 19.363], [7.043, 6.797, 17.214], [0.876, 6.791, 17.37], [6.018, 9.989, 20.811], [7.031, 9.992, 24.512], [4.516, 1.346, 21.27], [3.249, 2.996, 23.126], [5.777, 9.991, 22.929], [9.611, 4.746, 23.404], [0.482, 1.245, 24.879], [7.136, 8.263, 21.276], [8.498, 9.995, 23.118], [4.75, 4.705, 21.154], [8.936, 4.448, 17.635], [4.361, 8.248, 23.417], [2.105, 6.682, 19.02], [8.178, 8.244, 24.935], [2.923, 4.746, 24.939], [2.622, 7.094, 16.206], [5.735, 4.748, 24.887], [1.92, 4.948, 20.97], [8.176, 4.746, 24.931], [1.773, 9.994, 24.512], [7.476, 6.251, 19.698], [0.481, 8.246, 24.879], [1.392, 1.301, 14.758], [0.553, 8.73, 16.886], [3.292, 8.361, 19.692], [-0.21, 2.662, 18.994], [0.769, 3.013, 20.842], [0.524, 6.49, 22.923], [4.775, 5.465, 15.094], [1.775, 6.493, 24.511], [7.03, 6.496, 24.512], [4.594, 8.241, 21.32], [9.967, 1.267, 21.307], [4.443, 10.044, 19.572], [9.612, 1.246, 23.406], [3.246, 9.998, 23.126], [2.922, 1.246, 24.941], [3.247, 6.497, 23.125], [0.521, 2.994, 22.924], [8.178, 1.244, 24.934], [4.362, 1.246, 23.418], [7.091, 1.148, 20.738], [5.874, 6.595, 20.891], [8.452, 8.049, 19.749], [0.591, 10.094, 20.792], [4.363, 4.748, 23.415], [9.787, 8.21, 21.27], [3.133, 1.106, 19.346], [9.959, 4.733, 21.243], [0.523, 9.991, 22.924], [8.494, 2.995, 23.118], [1.775, 2.995, 24.511], [2.921, 8.246, 24.94], [0.623, 6.482, 20.786], [8.416, 9.258, 16.698], [2.63, 3.848, 15.428], [4.299, 8.598, 17.609], [4.384, 4.265, 16.034], [3.784, 1.306, 13.791], [10.043, 6.895, 18.955], [1.811, 8.232, 21.064], [2.767, 1.254, 17.149], [1.082, 4.316, 16.031], [9.854, 9.822, 17.39], [7.27, 5.087, 17.997], [6.052, 10.72, 16.662], [5.282, 8.137, 15.355], [2.994, 1.079, 15.465], [4.584, 6.651, 19.417], [2.554, 3.065, 19.521], [9.533, 2.621, 17.523], [-0.186, 3.126, 15.984], [3.75, 8.331, 16.026], [6.86, 9.121, 18.969], [3.113, 9.856, 15.392], [4.65, 2.338, 15.881], [10.205, 0.915, 17.006], [1.931, 9.92, 19.155], [5.045, 2.013, 18.809], [3.985, 4.79, 17.591], [9.659, 9.73, 19.134], [5.99, 1.963, 17.213]]}, "run_times": ["melt and quench of 2 cells with the learned potential PET-MAD, 64 runs (172 atoms): 4,335 to 5,712 s each on 4 vCPUs (AMD EPYC).", "r²SCAN relaxation, 128 runs (172 atoms): 114 to 1,247 s each on 16 vCPUs (AMD EPYC, Intel Xeon).", "HSE06 single point, 4 runs (172 atoms): 740 to 2,369 s each on 16 vCPUs (AMD EPYC, Intel Xeon)."]}